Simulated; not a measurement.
{"formula": "K4RhIr3S8", "space_group": "R-3m", "property": "orbital make-up of the electronic states", "method": {"name": "r²SCAN, with Löwdin's projections of the states", "program": "our DFT code", "known_error": "In our tests on 61 crystals, our DFT code and VASP agreed within 0.05 eV on a centre and 1 point on a share nine times in ten, but another choice of orbitals often changes a share by 10 to 60% of itself, and typically moves a centre by 0.1 eV, or by 0.3 for an early metal's d and 0.7 for a metal's p."}, "notes": ["Our DFT code projects the states on free atoms' orbitals, made orthogonal by Löwdin's method, and our own script averages over energy, so counts and shares are approximate.", "A shell's centre is the mean energy of the middle 80% of its filled states, over all its element's atoms, and its marks are the means around their 10% and 90% points. Its count includes its share of the bonds, so a formally empty shell has one too.", "Energies are from the valence-band top, and states are counted down to −12 eV, or −17 for K 3p and S 3p. A shell may have gaps between its marks, so its centre is a mean and needn't be a level. Weight in a distant band can pull a mark far out, and the centre too.", "The shares of the highest filled and the lowest empty state are means over any states that are degenerate with them. Those within 0.3 eV can differ, since a flatter band nearby can outweigh that state.", "The rest of the states lies in shells that aren't named, such as most elements' outer s, or in no orbital, as between the atoms. Most metals' empty p shells aren't projected on, so their neighbours' counts and shares take in part of that weight.", "These states are calculated without spin–orbit coupling, which would split Ir 5d.", "The remaining notes are on the crystal's structure and ground state.", "The gap in r²SCAN is typically 20 to 30% too narrow, by our tests."], "values": {"filled_shells": {"K 3p": {"electrons_per_atom": 6.0, "centre_eV": -14.49, "lower_mark_eV": -14.9, "upper_mark_eV": -13.9}, "Rh 4d": {"electrons_per_atom": 7.9, "centre_eV": -2.52, "lower_mark_eV": -5.3, "upper_mark_eV": -0.9}, "Ir 5d": {"electrons_per_atom": 7.6, "centre_eV": -2.59, "lower_mark_eV": -5.5, "upper_mark_eV": -0.5}, "S 3p": {"electrons_per_atom": 4.7, "centre_eV": -3.7, "lower_mark_eV": -5.9, "upper_mark_eV": -0.9}}, "shares_within_0.3_eV_of_the_valence_band_top_percent": {"Ir 5d": 51, "S 3p": 37, "Rh 4d": 5, "the rest": 6}, "shares_within_0.3_eV_of_the_conduction_band_bottom_percent": {"Rh 4d": 39, "S 3p": 34, "Ir 5d": 6, "the rest": 21}, "shares_of_the_highest_filled_state_percent": {"Ir 5d": 47, "S 3p": 42, "Rh 4d": 8, "the rest": 4}, "shares_of_the_lowest_empty_state_percent": {"Rh 4d": 38, "S 3p": 28, "Ir 5d": 8, "the rest": 26}}, "structure": {"cell": {"a": 7.403, "c": 20.194}, "sites": [["K", "3a", 0, 0, 0], ["K", "9e", 0.5, 0, 0], ["Rh", "3b", 0, 0, 0.5], ["Ir", "9d", 0.5, 0, 0.5], ["S", "6c", 0, 0, 0.2222], ["S", "18h", 0.1663, 0.8337, 0.1108]], "relaxed_in": "r²SCAN", "starting_structure": "a calculated one from the Alexandria database"}, "ground_state": {"method": "r²SCAN", "program": "our DFT code", "energy_above_hull_meV_per_atom": 0, "magnetic_order": "none"}, "notes_on_the_results": {"notes": ["The highest energy at which K 3p holds most of the states is −13.94 eV, with no empty range between that and the next filled states."]}, "run_times": {"this_property": ["Our DFT code, r²SCAN single point with density of states (16 atoms, 4×4×4 k-mesh, 9×9×9 k-mesh for the density of states): 23 s on 16 vCPUs (Intel Xeon)."]}}